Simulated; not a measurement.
{"formula": "Ca2Au4Ga3Sb", "space_group": "P-4m2", "property": "relaxed structure and formation energy", "method": {"name": "r²SCAN", "program": "our DFT code", "known_error": "On alloys and other crystals with few anions or none in our tests, it missed measured formation enthalpies by 0.05 eV per atom and volumes by 1.5% on average. Its competing phases and elements may have used any of our builds. Put on one zero, their energies agreed within 0.13 meV per atom in nine of ten, but about one magnetic run in fifty ended in another state."}, "notes": ["A learned potential took the relaxation's first steps, and DFT finished it. No distortion of lower symmetry was looked for, except any that an order of spins or orbitals brings, so the crystal may be unstable against one.", "The values with spin–orbit coupling rest on a further run, with no atom moved. All the others leave it out. In our tests on six compounds, our DFT code and VASP differed by 0.01 eV per atom on average in the coupling's effect on the formation energy.", "The hull is built from a list of measured and predicted phases of these elements, in the same method. Most of those were relaxed by a learned potential and then loosely by DFT, which in a few left the potential's cell as it was.", "In our tests the cohesive energies of 22 transition metals missed by 0.4 eV per atom on average, and a compound carries its elements' errors in proportion.", "The states at the Fermi level are averaged over about 0.1 eV.", "A label such as Au1 counts that element's sites, in the structure's order.", "Our list of phases has no other structure of this formula, so none was compared."], "structure": {"cell": {"a": 4.43, "c": 10.937}, "sites": [["Ca", "2g", 0, 0.5, 0.2355], ["Au", "1a", 0, 0, 0], ["Au", "1b", 0.5, 0.5, 0], ["Au", "2g", 0, 0.5, 0.6521], ["Ga", "1c", 0.5, 0.5, 0.5], ["Ga", "2g", 0, 0.5, 0.8785], ["Sb", "1d", 0, 0, 0.5]], "relaxed_in": "r²SCAN", "before_relaxation": {"source": "a calculated one from the Alexandria database", "space_group": "P-4m2", "cell": {"a": 4.493, "c": 11.004}, "sites": [["Ca", "2g", 0, 0.5, 0.2339], ["Au", "1a", 0, 0, 0], ["Au", "1b", 0.5, 0.5, 0], ["Au", "2g", 0, 0.5, 0.652], ["Ga", "1c", 0.5, 0.5, 0.5], ["Ga", "2g", 0, 0.5, 0.879], ["Sb", "1d", 0, 0, 0.5]]}}, "values": {"formation_energy_eV_per_atom": -0.556, "energy_above_hull_meV_per_atom": 70, "cohesive_energy_eV_per_atom": 3.45, "band_gap_eV": 0.0, "states_at_fermi_level_per_eV_per_atom": 0.44, "unenhanced_sommerfeld_coefficient_mJ_per_K2_per_mol_of_atoms": 1.03, "density_g_per_cm3": 9.28, "volume_Å3_per_atom": 21.46, "magnetic_order": "none", "formation_energy_with_spin_orbit_eV_per_atom": -0.571, "band_gap_with_spin_orbit_eV": 0.0, "states_at_fermi_level_with_spin_orbit_per_eV_per_atom": 0.44, "dimensions_of_bonding": 3, "is_polar": false, "nearest_neighbours_Å": {"Au–Ga": 2.48, "Au–Sb": 2.77, "Ca–Au": 3.36}, "neighbours": {"Ca": "8 Au (4 at 3.36 and 4 at 3.40 Å), 6 Ga (4 at 3.37 and 2 at 3.64 Å) and 2 Sb at 3.64 Å", "Au1 and Au2": "4 Ga at 2.58 Å, 4 Au at 3.13 Å and 4 Ca at 3.40 Å [distorted cuboctahedron]", "Au3": "3 Ga (1 at 2.48 and 2 at 2.77 Å), 2 Sb at 2.77 Å and 4 Ca at 3.36 Å", "Ga1": "4 Au at 2.77 Å, 4 Sb at 3.13 Å and 4 Ca at 3.64 Å [distorted cuboctahedron]", "Ga2": "5 Au (1 at 2.48 and 4 at 2.58 Å) and 4 Ca at 3.37 Å", "Sb": "4 Au at 2.77 Å, 4 Ga at 3.13 Å and 4 Ca at 3.64 Å [distorted cuboctahedron]"}, "lowest_mixture_of_other_formulas": [{"formula": "CaAu2Ga2", "space_group": "P4/nmm", "share_of_atoms": 0.333, "formation_energy_eV_per_atom": -0.605, "structure_is_by_analogy": true}, {"formula": "CaAuSb", "space_group": "P6_3mc", "share_of_atoms": 0.3, "formation_energy_eV_per_atom": -0.924, "structure_is_from": "OQMD"}, {"formula": "AuGa2", "space_group": "Fm-3m", "share_of_atoms": 0.2, "formation_energy_eV_per_atom": -0.225, "structure_is_from": "the Materials Project"}, {"formula": "CaAu3Ga", "space_group": "Pa-3", "share_of_atoms": 0.167, "formation_energy_eV_per_atom": -0.614, "structure_is_from": "the Materials Project"}], "energy_above_that_mixture_meV_per_atom": 70}, "notes_on_the_results": {"notes": ["The formation energy is relative to fcc Ca, fcc Au, α-Ga and rhombohedral Sb.", "No lower state came from starting with parallel spins."]}, "run_times": {"relaxation_and_ground_state": ["The learned potential PET-MAD, first guess at the structure, which DFT may not use (10 atoms): 11 s on 4 vCPUs (Intel Xeon).", "Our DFT code, r²SCAN single point, 5 runs (10 atoms): from 12 s (144 k-points, light settings) to 24 s (384 k-points) on 4 vCPUs (AMD EPYC), summing to 95 s.", "Our DFT code, r²SCAN relaxation, 2 runs (10 atoms): 12 s (196 k-points, 6 steps) and 16 s (384 k-points, 5 steps) on 16 vCPUs (AMD EPYC).", "Our DFT code, r²SCAN single point with band energies (10 atoms, 200 k-points, bands at 121 k-points): 18 s on 16 vCPUs (AMD EPYC).", "Our DFT code, r²SCAN single point with density of states (10 atoms, 147 k-points, 1,176-point k-mesh for the density of states): 16 s on 16 vCPUs (AMD EPYC).", "Our DFT code, r²SCAN+SOC single point with density of states (10 atoms, 147 k-points, 1,176-point k-mesh for the density of states): 51 s on 16 vCPUs (AMD EPYC).", "Together these used 37 vCPU-minutes."]}}